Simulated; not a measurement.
{"formula": "NiPd6Zn2", "space_group": "Fmmm", "property": "relaxed structure and formation energy", "method": {"name": "r²SCAN", "program": "dft", "known_error": "On magnetic metals in our tests, it missed measured formation enthalpies by 0.08 eV per atom and volumes by 2% on average. Its competing phases and elements may have used any of our builds. Put on one zero, their energies agreed within 0.13 meV per atom in nine of ten, but about one magnetic run in fifty ended in another state."}, "notes": ["A learned potential took the relaxation's first steps, and DFT finished it. No distortion of lower symmetry was looked for, except any that an order of spins or orbitals brings, so the crystal may be unstable against one.", "The hull is built from a list of measured and predicted phases of these elements, in the same method. Most of those were relaxed by a learned potential and then loosely by DFT, which in a few left the potential's cell as it was.", "In our tests the cohesive energies of 22 transition metals missed by 0.4 eV per atom on average, and a compound carries its elements' errors in proportion.", "The states at the Fermi level are averaged over about 0.1 eV.", "A label such as Pd1 counts that element's sites, in the structure's order.", "The formation energy is relative to ferromagnetic fcc Ni, fcc Pd (ferromagnetic in r²SCAN, unlike the real metal; the moments lower that metal by about 10 meV per Pd atom) and hcp Zn.", "r²SCAN can give a metal moments that are too large, or that the real one lacks, and can choose the wrong order."], "caution": "Some of these results are doubtful; see the notes after them.", "values": {"formation_energy_eV_per_atom": -0.308, "energy_above_hull_meV_per_atom": 19, "cohesive_energy_eV_per_atom": 3.89, "band_gap_eV": 0.0, "states_at_fermi_level_per_eV_per_atom": 0.45, "unenhanced_sommerfeld_coefficient_mJ_per_K2_per_mol_of_atoms": 1.06, "density_g_per_cm3": 10.84, "volume_Å3_per_atom": 14.09, "magnetic_order": "ferromagnetic", "kind_of_order_is_decided_in_this_method": false, "net_moment_μB_per_formula_unit": 1.56, "dimensions_of_bonding": 3, "is_polar": false, "nearest_neighbours_Å": {"Pd–Zn": 2.57, "Ni–Pd": 2.59}, "neighbours": {"Ni": "8 Pd at 2.59 Å and 4 Zn at 2.82 Å [cuboctahedron]", "Pd1": "2 Zn at 2.57 Å, 2 Ni at 2.59 Å and 8 Pd (2 at 2.79, 2 at 2.81 and 4 at 2.85 Å)", "Pd2": "3 Zn (2 at 2.58 and 1 at 2.62 Å), 1 Ni at 2.59 Å and 8 Pd (3 at 2.81, 1 at 2.82 and 4 at 2.85 Å)", "Zn": "8 Pd (2 at 2.57, 4 at 2.58 and 2 at 2.62 Å), 2 Ni at 2.82 Å and 2 Zn at 2.90 Å [cuboctahedron]"}, "lowest_mixture_of_other_formulas": [{"formula": "Pd2Zn", "space_group": "Pnma", "share_of_atoms": 0.667, "formation_energy_eV_per_atom": -0.48, "structure_is_from": "the Materials Project"}, {"formula": "NiPd3", "space_group": "P4/mmm", "share_of_atoms": 0.296, "formation_energy_eV_per_atom": -0.023, "structure_is_by_analogy": true}, {"formula": "Ni", "share_of_atoms": 0.037}], "energy_above_that_mixture_meV_per_atom": 19}, "structure": {"cell": {"a": 4.019, "b": 10.427, "c": 12.105}, "sites": [["Ni", "4a", 0, 0, 0], ["Pd", "8h", 0, 0.343, 0], ["Pd", "16m", 0, 0.1555, 0.1668], ["Zn", "8i", 0, 0, 0.3365]], "relaxed_in": "r²SCAN", "before_relaxation": {"source": "a calculated one from the Alexandria database", "space_group": "Fmmm", "cell": {"a": 4.033, "b": 10.703, "c": 12.143}, "sites": [["Ni", "4a", 0, 0, 0], ["Pd", "8h", 0, 0.3414, 0], ["Pd", "16m", 0, 0.1566, 0.1669], ["Zn", "8i", 0, 0, 0.3381]]}}, "notes_on_the_results": {"notes": ["Another structure of this formula, one from Alexandria in space group P4_2/mnm, lies 4 meV per atom below the crystal, which counts as a tie, and has nearly the same volume.", "The magnetic order is undecided, since the lowest states are too close to rank with confidence."]}, "run_times": {"relaxation_and_ground_state": ["The learned potential PET-OMat, first guess at the structure, which DFT may not use (9 atoms): 7 s on 4 vCPUs (Intel Xeon).", "r²SCAN single point, 4 runs (9 atoms): from 17 s (81 k-points, spin-polarised) to 87 s (375 k-points, spin-polarised, light settings) on 4 vCPUs (Intel Xeon), summing to 3.0 min.", "r²SCAN single point, 10 runs (spin-polarised): from 21 s (18 atoms, 192 k-points, light settings) to 2.4 min (36 atoms, 96 k-points, light settings) on 16 vCPUs, summing to 12 min.", "r²SCAN relaxation, 6 runs (spin-polarised): from 15 s (9 atoms, 324 k-points, 6 steps) to 6.5 min (36 atoms, 192 k-points, 5 steps) on 16 vCPUs, summing to 12 min.", "r²SCAN single point with band energies (9 atoms, 672 k-points, bands at 505 k-points, spin-polarised): 46 s on 16 vCPUs (Intel Xeon).", "Together these used 6.8 vCPU-hours."]}}